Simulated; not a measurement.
{"formula": "CeTa4O12", "space_group": "I4/mmm", "property": "Bader charges", "method": {"name": "r²SCAN, with Bader's analysis of the density", "program": "our DFT code", "known_error": "In our tests on over 100 crystals, our DFT code's and VASP's mean charges of an element differed by 0.01 e in the median, and by about 0.3 e at most, in perchlorates, where our DFT code's match a calculation with all the electrons."}, "notes": ["A Bader charge is not an oxidation state: in a salt it's usually smaller, and in an alloy it also counts how the atoms share the space.", "Our own script averages the atoms' charges, and gives any maximum of the density on a bond between two like atoms of a non-metal or metalloid to those atoms.", "The values leave out spin–orbit coupling.", "The remaining notes are on the crystal's structure and ground state.", "The gap in r²SCAN is typically 20 to 30% too narrow, by our tests."], "structure": {"cell": {"a": 7.815, "c": 7.625}, "sites": [["Ce", "2a", 0, 0, 0], ["Ta", "8f", 0.25, 0.25, 0.25], ["O", "8h", 0.2839, 0.2839, 0], ["O", "16n", 0, 0.2399, 0.1975]], "relaxed_in": "r²SCAN", "starting_structure": "a calculated one from the Alexandria database"}, "values": {"mean_charges_e": {"Ce": 2.38, "Ta": 3.08, "O": -1.22}, "mean_basin_volumes_Å3": {"Ce": 14.7, "Ta": 9.1, "O": 14.7}}, "ground_state": {"method": "r²SCAN", "program": "our DFT code", "energy_above_hull_meV_per_atom": 49, "magnetic_order": "none"}, "notes_on_the_results": {"notes": ["The basins leave out 2% of the cell, where the density is under 0.001 electrons per bohr³."]}, "run_times": {"this_property": ["Our DFT code, r²SCAN single point with Bader charges (17 atoms, 192 k-points): 32 s on 4 vCPUs (Intel Xeon)."]}}